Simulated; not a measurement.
{"formula": "Ca3Ag5Al6", "space_group": "Pmmn", "property": "Bader charges", "method": {"name": "r²SCAN, with Bader's analysis of the density", "program": "our DFT code", "known_error": "In our tests on over 100 crystals, our DFT code's and VASP's mean charges of an element differed by 0.01 e in the median, and by about 0.3 e at most, in perchlorates, where our DFT code's match a calculation with all the electrons."}, "notes": ["Sites are numbered by element in the order of the structure's list, and are given only where an element's atoms differ by 0.05 e or more.", "A Bader charge is not an oxidation state: in a salt it's usually smaller, and in an alloy it also counts how the atoms share the space.", "Our own script averages the atoms' charges, and gives any maximum of the density on a bond between two like atoms of a non-metal or metalloid to those atoms.", "Electrons between the atoms, as in an electride, count as an atom's unless the density has a maximum there."], "structure": {"origin_choice": 2, "cell": {"a": 4.389, "b": 13.018, "c": 9.832}, "sites": [["Ca", "2a", 0.25, 0.25, 0.2388], ["Ca", "4e", 0.25, 0.5565, 0.258], ["Ag", "2a", 0.25, 0.25, 0.7038], ["Ag", "4e", 0.25, 0.1365, 0.9582], ["Ag", "4e", 0.25, 0.5899, 0.6412], ["Al", "2b", 0.25, 0.75, 0.0646], ["Al", "2b", 0.25, 0.75, 0.4731], ["Al", "4e", 0.25, 0.1018, 0.511], ["Al", "4e", 0.25, 0.567, 0.9195]], "relaxed_in": "r²SCAN", "starting_structure": "a calculated one from the Alexandria database"}, "values": {"mean_charges_e": {"Ca": 1.38, "Ag": -1.63, "Al": 0.67}, "charges_of_unlike_sites_e": {"Ca1": 1.42, "Ca2": 1.35, "Ag1": -1.18, "Ag2": -1.69, "Ag3": -1.79, "Al1": 0.72, "Al2": 0.66, "Al3": 0.57, "Al4": 0.74}, "mean_basin_volumes_Å3": {"Ca": 14.0, "Ag": 28.6, "Al": 15.9}}, "ground_state": {"method": "r²SCAN", "program": "our DFT code", "energy_above_hull_meV_per_atom": 23, "magnetic_order": "none"}, "run_times": {"this_property": ["Our DFT code, r²SCAN single point with Bader charges (28 atoms, 162 k-points): 57 s on 16 vCPUs (Intel Xeon)."]}}